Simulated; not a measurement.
{"material": "amorphous SiO₂/largely crystalline HfO₂ with an oxide layer of Tm, at 3.6×10¹⁴ cations/cm²", "family": "thinner and thicker dipole layers between amorphous silica and largely crystalline hafnia", "design": {"dopant": "Tm", "codopant": null, "share": 50, "cations": 4}, "added_cations_1e14_per_cm2": {"Tm": 3.63}, "method": "Learned potentials made this structure. NEP89 quenched the two films, and PET-MAD relaxed them, and then, with every mass set to 25 u, melted the middle of the stack at 5000 K, held it at 3200 K for 4.5 ps, cooled it to 1400 K in 9 ps and then to 100 K, and relaxed it. r²SCAN in our DFT code at 500 eV (PAW, Γ point, dipole correction) then relaxed it for up to 12 steps, towards 0.12 eV/Å. Atoms tagged 0 stayed where the potentials put them, and those tagged 2 moved as one body. The undoped stacks' and crystalline oxides' values were calculated beforehand in our DFT code, with the same PAW files. A threshold shift is the vacuum step of a blank, which is the same stack with a layer of HfO₂, less this stack's. The learned potential is poor for open 4f shells, so it melted Lu in place of Tm, and only the DFT relaxation tells the two apart. There Tm is trivalent, with its 4f electrons held in the core, so their levels are left out of the gap. The blank's layer has as many cations as this one. What HSE06 adds to the blank is taken from a blank with eight. No cell was tested for whether bonds still join the silica to the hafnia.", "check_against_measurements": "At this dose the method failed its check. With La, Al and Y, mean shifts from the blank were 0.165 V off, where predicting no shift gives 0.166, though the three came out in the measured order. From the stack with no layer, which wasn't the check's zero, they were 0.05 V off. The measured values were interpolated or scaled from other doses, and the other elements and quantities are unchecked at this one. No measured shift was compared for Tm.", "limits": "There is no silicon channel, gate metal or fixed charge, and the layer was put at the interface by hand. The potentials have no explicit long-range electrostatics. PET-MAD's energies favour large dipoles more than r²SCAN's do, so it probably exaggerates differences between layers. The slab's free faces can set its gap. The melt's height is fixed by an assumed volume for each oxide, which the added thickness mostly repeats.", "note": "This is one small glass. Its step scatters from glass to glass by 0.6 to 1.2 V, depending on the layer, so only the mean of many is a prediction. A state's shares are as our DFT code divides it among the atoms, and another division would give other shares.", "caution": "Some of these results are doubtful; see the notes after them.", "zero_of_the_shifts": "The blank only adds HfO₂ to HfO₂, which should shift nothing, yet its vacuum step lies 0.21 ± 0.05 V from that of the stack with no layer, for an unknown cause. So the zero of these shifts is unsure by about that much, and those from the blank were mostly more negative than the measured ones. This layer's mean shift is negative from the blank and positive from the stack with no layer, so the calculation doesn't show which way it moves a threshold.", "threshold_shift_of_all_cells_V": {"mean": -0.012, "standard_error": 0.068, "cells": 128, "mean_from_the_stack_with_no_layer": 0.201}, "r2SCAN": {"vacuum_step_hafnia_less_silica_eV": -2.363, "slab_gap_eV": 3.813, "highest_filled_state_shares": {"Si": 0.03, "O": 0.95, "Hf": 0.0, "Tm": 0.02}, "lowest_empty_state_shares": {"Si": 0.0, "O": 0.42, "Hf": 0.57, "Tm": 0.01}, "threshold_shift_V": 0.922, "largest_force_left_eV_per_angstrom": 0.08, "dopants": {"Tm": {"effective_coordination_number": 5.05, "oxygen_bond_angstrom": 2.186, "share_of_its_oxygens_on_Si": 0.53, "share_of_its_oxygens_on_Hf": 0.59}}, "Si_O_Si_bridges": 40, "oxygens_on_one_Si": 16, "O_O_bonds": 0}, "structure_from_the_learned_potentials": {"cell_angstrom": [10.5, 10.5, 28.0], "elements": "Si Si Si O O Si O Si O O O O O Si O Si O Si O O O Si O O Si O O O O O Si Si Si O Si Si O Si O O O O Si O Si O O O O O Si Si O O O Si Si O O O Si O O Si O O O O O O O O O O Hf O Hf Hf Hf O O Hf O O O O O O Hf Hf O Hf Hf O O Hf Hf O O Hf Hf Hf O O O Hf O Hf O Hf Hf O O O O O Hf O O Hf O O O O O O O O O O Hf O O O O O Hf O O Hf O O O Hf Tm O Tm O Tm O O O O Tm", "tags": "0111111110000101010111011111001000110011111001111100000000010000100101112111222211211221122121221212212121112212111211221111212112112221212222211111111111", "positions_angstrom": [[6.223, 4.49, 6.548], [6.428, 4.596, 9.579], [8.338, 2.495, 10.71], [5.449, 1.153, 12.842], [1.243, 3.057, 15.72], [1.504, 5.612, 10.725], [1.083, 4.849, 9.34], [2.803, 2.667, 15.989], [0.347, 5.307, 11.756], [4.187, 0.811, 5.897], [7.568, 8.087, 5.999], [6.368, 3.982, 8.075], [7.666, 4.291, 5.8], [5.647, 6.35, 15.91], [9.73, 7.758, 7.48], [4.324, 0.318, 12.061], [4.166, 2.169, 8.091], [8.124, 2.815, 13.748], [9.373, 4.705, 7.734], [8.667, 2.483, 12.287], [4.436, 9.266, 12.599], [1.547, 10.31, 12.87], [4.89, 8.663, 6.352], [2.004, 6.476, 16.838], [6.578, 5.149, 13.36], [7.05, 6.09, 10.011], [7.992, 5.431, 12.729], [6.675, 9.056, 10.522], [3.679, 10.112, 8.19], [10.27, 10.38, 7.207], [7.27, 10.243, 9.477], [9.988, 9.17, 8.221], [6.169, 7.696, 6.808], [6.127, 0.39, 8.372], [6.236, 7.56, 9.975], [4.414, 5.674, 11.184], [9.416, 6.224, 5.45], [9.2, 7.764, 5.945], [9.58, 3.116, 9.89], [2.912, 5.223, 11.446], [1.363, 9.638, 11.417], [9.222, 3.579, 14.643], [0.901, 8.497, 10.375], [8.571, 9.499, 8.898], [10.389, 3.931, 8.746], [4.8, 7.175, 10.643], [7.851, 1.018, 10.294], [7.116, 3.519, 10.532], [1.834, 7.177, 10.41], [0.373, 0.609, 13.561], [9.216, 4.729, 6.104], [3.746, 9.859, 6.57], [6.428, 7.874, 8.431], [5.076, 3.48, 5.942], [2.205, 9.547, 6.03], [0.645, 10.102, 5.874], [0.906, 2.618, 6.205], [0.977, 9.071, 8.841], [0.717, 1.18, 5.402], [4.886, 4.655, 10.034], [3.995, 2.358, 6.471], [5.842, 6.102, 6.509], [2.51, 2.918, 6.079], [4.596, 0.791, 8.853], [4.43, 0.686, 10.463], [0.59, 2.769, 7.825], [10.373, 3.712, 5.528], [9.902, 8.073, 10.751], [10.183, 8.895, 5.179], [6.282, 7.348, 17.007], [6.611, 3.555, 13.827], [5.233, 5.495, 12.592], [9.721, 4.743, 20.999], [7.78, 1.487, 14.628], [9.466, 2.875, 18.815], [1.001, 6.008, 19.126], [0.972, 0.608, 21.292], [6.221, 8.516, 22.389], [2.717, 3.27, 22.391], [6.221, 9.99, 21.0], [4.32, 0.782, 19.145], [9.936, 10.226, 18.265], [6.22, 2.018, 20.806], [10.286, 10.005, 16.305], [6.26, 10.028, 18.005], [4.469, 1.973, 22.764], [0.97, 1.978, 22.764], [8.472, 8.658, 18.738], [6.316, 1.589, 18.647], [9.72, 3.272, 22.391], [2.722, 9.993, 21.005], [9.591, 6.929, 18.618], [6.217, 3.269, 22.391], [0.726, 8.473, 18.408], [0.971, 7.226, 22.765], [9.724, 8.521, 22.393], [6.41, 8.2, 18.781], [2.721, 2.02, 20.806], [5.536, 4.921, 16.634], [4.47, 0.606, 21.291], [4.468, 5.855, 21.284], [3.849, 8.75, 14.426], [6.224, 7.267, 20.802], [4.511, 6.045, 19.17], [7.966, 1.974, 22.762], [4.29, 10.21, 17.295], [4.461, 6.975, 15.038], [2.928, 2.354, 18.794], [7.971, 7.223, 22.758], [0.97, 5.86, 21.288], [5.941, 4.788, 18.554], [0.966, 4.42, 22.818], [1.919, 9.045, 13.94], [9.68, 1.675, 17.368], [4.81, 3.217, 18.998], [4.469, 4.414, 22.812], [1.217, 4.705, 17.394], [4.287, 8.617, 18.666], [9.726, 2.022, 20.807], [2.721, 8.519, 22.391], [5.616, 1.657, 16.806], [4.906, 10.213, 15.274], [8.209, 0.885, 19.212], [7.474, 3.337, 18.595], [7.969, 4.416, 22.813], [9.707, 4.623, 17.497], [9.723, 9.993, 21.004], [7.722, 6.079, 19.129], [1.082, 3.32, 18.88], [6.22, 4.74, 20.999], [2.549, 7.544, 18.483], [9.576, 7.105, 16.695], [4.472, 7.221, 22.758], [2.719, 7.27, 20.804], [9.731, 7.272, 20.805], [2.908, 8.9, 16.512], [7.969, 5.855, 21.286], [0.943, 0.654, 19.209], [2.717, 4.742, 21.002], [7.97, 0.605, 21.291], [4.473, 9.663, 22.816], [7.969, 9.665, 22.817], [0.973, 9.668, 22.821], [5.647, 1.618, 14.756], [8.99, 5.637, 15.306], [6.814, 6.037, 14.763], [10.139, 1.504, 15.282], [3.884, 2.616, 14.84], [0.74, 8.203, 15.741], [10.18, 6.966, 14.23], [2.86, 0.761, 12.661], [2.853, 1.297, 16.972], [3.06, 3.77, 17.207], [9.543, 6.718, 12.25]]}, "structure_after_r2SCAN": {"cell_angstrom": [10.5, 10.5, 28.0], "elements": "Si Si Si O O Si O Si O O O O O Si O Si O Si O O O Si O O Si O O O O O Si Si Si O Si Si O Si O O O O Si O Si O O O O O Si Si O O O Si Si O O O Si O O Si O O O O O O O O O O Hf O Hf Hf Hf O O Hf O O O O O O Hf Hf O Hf Hf O O Hf Hf O O Hf Hf Hf O O O Hf O Hf O Hf Hf O O O O O Hf O O Hf O O O O O O O O O O Hf O O O O O Hf O O Hf O O O Hf Tm O Tm O Tm O O O O Tm", "tags": "0111111110000101010111011111001000110011111001111100000000010000100101112111222211211221122121221212212121112212111211221111212112112221212222211111111111", "positions_angstrom": [[6.223, 4.49, 6.548], [6.403, 4.607, 9.58], [8.318, 2.51, 10.709], [5.42, 1.287, 12.858], [1.135, 3.292, 15.706], [1.45, 5.651, 10.756], [1.041, 4.876, 9.375], [2.696, 2.925, 15.978], [0.286, 5.392, 11.794], [4.187, 0.811, 5.897], [7.568, 8.087, 5.999], [6.368, 3.982, 8.075], [7.666, 4.291, 5.8], [5.53, 6.565, 15.941], [9.73, 7.758, 7.48], [4.323, 0.416, 12.074], [4.166, 2.169, 8.091], [8.035, 2.968, 13.735], [9.373, 4.705, 7.734], [8.605, 2.571, 12.302], [4.447, 9.372, 12.645], [1.519, 10.444, 12.846], [4.89, 8.663, 6.352], [1.852, 6.744, 16.845], [6.485, 5.314, 13.392], [7.022, 6.101, 10.027], [7.912, 5.617, 12.805], [6.668, 9.061, 10.522], [3.679, 10.112, 8.19], [10.27, 10.38, 7.207], [7.274, 10.249, 9.48], [9.988, 9.17, 8.221], [6.169, 7.696, 6.808], [6.127, 0.39, 8.372], [6.212, 7.573, 9.969], [4.362, 5.712, 11.169], [9.416, 6.224, 5.45], [9.2, 7.764, 5.945], [9.57, 3.103, 9.885], [2.866, 5.244, 11.438], [1.426, 9.755, 11.389], [9.126, 3.747, 14.623], [0.915, 8.584, 10.398], [8.571, 9.499, 8.898], [10.389, 3.931, 8.746], [4.759, 7.201, 10.603], [7.848, 1.015, 10.327], [7.094, 3.524, 10.518], [1.781, 7.223, 10.475], [0.335, 0.749, 13.522], [9.216, 4.729, 6.104], [3.746, 9.859, 6.57], [6.428, 7.874, 8.431], [5.076, 3.48, 5.942], [2.205, 9.547, 6.03], [0.645, 10.102, 5.874], [0.906, 2.618, 6.205], [0.977, 9.071, 8.841], [0.717, 1.18, 5.402], [4.867, 4.666, 10.058], [3.995, 2.358, 6.471], [5.842, 6.102, 6.509], [2.51, 2.918, 6.079], [4.596, 0.791, 8.853], [4.427, 0.715, 10.468], [0.59, 2.769, 7.825], [10.373, 3.712, 5.528], [9.904, 8.252, 10.806], [10.183, 8.895, 5.179], [6.158, 7.59, 17.02], [6.529, 3.713, 13.825], [5.144, 5.613, 12.611], [9.574, 5.08, 21.018], [7.693, 1.656, 14.643], [9.341, 3.125, 18.788], [0.861, 6.299, 19.131], [0.825, 0.945, 21.311], [6.074, 8.854, 22.408], [2.57, 3.607, 22.41], [6.074, 10.328, 21.018], [4.176, 1.078, 19.163], [9.794, 10.506, 18.256], [6.073, 2.355, 20.825], [10.166, 10.236, 16.31], [6.12, 10.305, 18.029], [4.322, 2.311, 22.783], [0.824, 2.316, 22.783], [8.338, 8.963, 18.738], [6.177, 1.874, 18.648], [9.573, 3.609, 22.41], [2.575, 10.33, 21.024], [9.461, 7.25, 18.631], [6.07, 3.606, 22.41], [0.58, 8.766, 18.43], [0.824, 7.564, 22.784], [9.577, 8.858, 22.412], [6.267, 8.477, 18.785], [2.574, 2.358, 20.824], [5.386, 5.157, 16.694], [4.323, 0.944, 21.31], [4.321, 6.192, 21.303], [3.769, 8.958, 14.446], [6.077, 7.604, 20.821], [4.379, 6.346, 19.193], [7.819, 2.311, 22.781], [4.152, 10.48, 17.315], [4.342, 7.187, 15.076], [2.793, 2.646, 18.801], [7.824, 7.561, 22.777], [0.823, 6.197, 21.307], [5.815, 5.069, 18.606], [0.82, 4.758, 22.836], [1.848, 9.186, 13.939], [9.538, 1.932, 17.333], [4.666, 3.508, 19.017], [4.322, 4.752, 22.831], [1.088, 4.963, 17.394], [4.158, 8.898, 18.7], [9.58, 2.36, 20.826], [2.574, 8.856, 22.41], [5.513, 1.93, 16.812], [4.782, 10.442, 15.317], [8.081, 1.192, 19.224], [7.343, 3.626, 18.613], [7.822, 4.753, 22.832], [9.585, 4.83, 17.429], [9.576, 10.33, 21.023], [7.593, 6.388, 19.154], [0.948, 3.616, 18.896], [6.073, 5.078, 21.018], [2.414, 7.841, 18.47], [9.432, 7.348, 16.71], [4.325, 7.559, 22.776], [2.572, 7.607, 20.823], [9.584, 7.61, 20.824], [2.772, 9.138, 16.569], [7.822, 6.192, 21.305], [0.767, 0.982, 19.224], [2.57, 5.08, 21.021], [7.823, 0.942, 21.31], [4.326, 10.001, 22.835], [7.822, 10.002, 22.836], [0.826, 10.006, 22.84], [5.554, 1.817, 14.758], [8.881, 5.799, 15.341], [6.686, 6.194, 14.808], [10.062, 1.694, 15.245], [3.794, 2.837, 14.845], [0.617, 8.412, 15.742], [10.118, 7.088, 14.272], [2.865, 0.858, 12.702], [2.733, 1.567, 16.983], [2.926, 4.037, 17.199], [9.508, 6.857, 12.264]]}, "notes_on_the_results": {"known_limit": "Where our DFT code holds a lanthanide's 4f shell in the core, it uses pslibrary's PAW files with an added f projector. That projector was set by agreement with VASP, so a repeat in VASP isn't wholly independent. "}, "run_times": ["melt and quench of 2 cells with the learned potential PET-MAD, 64 runs (154 atoms): 1,906 to 5,126 s each on 4 vCPUs (AMD EPYC, Intel Xeon).", "r²SCAN relaxation in our DFT code, 128 runs (154 atoms): 114 to 823 s each on 16 vCPUs (AMD EPYC, Intel Xeon).", "HSE06 single point in our DFT code, 4 runs (154 atoms): 477 to 564 s each on 16 vCPUs (AMD EPYC)."]}